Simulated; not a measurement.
{"formula": "Zr3Fe4Ge2", "space_group": "P-62m", "property": "plasma frequency and Fermi velocity", "method": {"name": "r²SCAN", "program": "The DFT code and BoltzTraP2 26.3.1", "known_error": "In our tests on 28 metals, its plasma frequencies missed the measured ones by 13% in the median and were mostly too high, most of all in the magnets Fe and FeSn, at 1.7 and 2.6 times the measured."}, "notes": ["BoltzTraP2 interpolated the bands from 854 irreducible k-points. The sums over the Fermi surface are at 300 K, without spin–orbit coupling, averaged over magnetic domains. The plasma frequency is Drude's, unscreened. All electrons are taken to have one mean free path λ, which isn't calculated. Correlations that make electrons heavier are left out.", "These are the figures of the magnetic order that is given, and can change much with that order.", "The remaining notes are on the crystal's structure and ground state.", "r²SCAN puts the magnetic metals Cr, Fe and Co too low in energy beside many of their compounds, so one that has been made can seem unstable, most of all where that element is among its competing phases.", "r²SCAN can give a metal moments that are too large, or that the real one lacks, and can choose the wrong order."], "values": {"plasma_frequency_eV": 2.2, "rms_fermi_velocity_1e5_m_per_s": 2.04, "resistivity_times_mean_free_path_1e-16_ohm_m2": 22.7, "lowest_plasma_frequency_eV": 1.66, "highest_plasma_frequency_eV": 3.0, "resistivity_times_mean_free_path_along_best_axis_1e-16_ohm_m2": 13.0, "resistivity_times_mean_free_path_along_worst_axis_1e-16_ohm_m2": 36.1}, "structure": {"cell": {"a": 6.782, "c": 3.639}, "sites": [["Zr", "3f", 0.407, 0, 0], ["Fe", "1a", 0, 0, 0], ["Fe", "3g", 0.7571, 0, 0.5], ["Ge", "2d", "1/3", "2/3", 0.5]], "relaxed_in": "r²SCAN", "starting_structure": "a calculated one from the Alexandria database"}, "ground_state": {"method": "r²SCAN", "program": "dft", "energy_above_hull_meV_per_atom": 65, "magnetic_order": "antiferromagnetic"}, "notes_on_the_results": {"notes": ["The plasma frequency is 1.66 eV in the ab plane and 3.00 along c, with a root mean square of 2.20. On their own k-mesh, these sums have 0.72 states per eV and atom at the Fermi level.", "The resistivity times λ is 36.1 × 10⁻¹⁶ Ω m² in the ab plane and 13.0 along c, with a harmonic mean of 22.7."]}, "run_times": {"this_property": ["r²SCAN single point with band energies, 9 runs (18 atoms, 300 k-points, spin-polarised): from 75 s (bands at 60 k-points) to 5.3 min (bands at 320 k-points) on 16 vCPUs, summing to 24 min.", "BoltzTraP2, band interpolation and Boltzmann transport, 4 runs (18 atoms): from 4 s (18 bands, 60 irreducible k-points) to 7 s (20 bands, 854 irreducible k-points) on 4 vCPUs (AMD EPYC), summing to 20 s.", "Together these used 6.5 vCPU-hours."]}}